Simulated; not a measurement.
{"formula": "La5Sn3O", "space_group": "I4/mcm", "property": "magnetic moments under pressure", "method": {"name": "r²SCAN, from cells of slightly less and more volume with the shape and atoms relaxed, at 0 K", "program": "dft", "known_error": "In our tests of r²SCAN on three strongly magnetic metals, the net moment's fall with pressure was within 12% of the measured one in two of them, but three times too small in YFe₂, and in 29 crystals whose d ln m/d ln V was 1 or more, another meta-GGA found no magnetic order in half, and typically differed by a factor of two in the rest."}, "notes": ["The values leave out spin–orbit coupling."], "caution": "Some of these results are doubtful; see the notes after them.", "values": {"log_moment_slope_with_log_volume": null, "hydrostatic_bulk_modulus_GPa": 48.9}, "structure": {"cell": {"a": 8.719, "c": 14.607}, "sites": [["La", "4c", 0, 0, 0], ["La", "16l", 0.1521, 0.6521, 0.1498], ["Sn", "4a", 0, 0, 0.25], ["Sn", "8h", 0.3571, 0.8571, 0], ["O", "4b", 0, 0.5, 0.25]], "relaxed_in": "r²SCAN", "starting_structure": "a guess, made by putting other elements into another crystal's structure, and relaxing or resizing it with learned potentials"}, "ground_state": {"method": "r²SCAN", "program": "dft", "energy_above_hull_meV_per_atom": 0, "magnetic_order": "ferromagnetic"}, "notes_on_the_results": {"notes": ["With 2% less and more volume (steps of 0.02 in ln V), and the shape and atoms relaxed, in the same magnetic order, the pressure changes by +1.00 and −0.95 GPa, which is a bulk modulus of 48.9 GPa. Each 1% of volume changes a by 0.36% and c by 0.28%.", "The integral of the spin density's size, which is 0.13 μB per atom, changes by −1.28% when squeezed and by +0.67% when stretched. Those make no single slope, as where the spin state changes. The squeezed side alone gives a d ln m/d ln V of 0.64 and the stretched side 0.33, and neither counts as a result.", "The remaining notes are on the crystal's structure and ground state.", "DFT often gives a metal weak moments that the real one lacks, so this one's may not be real."]}, "run_times": {"this_property": ["r²SCAN relaxation in a fixed cell, 7 runs (18 atoms, 200 k-points, spin-polarised): from 44 s (1 step) to 1.7 min (4 steps) on 16 vCPUs (AMD EPYC), summing to 8.0 min."]}}